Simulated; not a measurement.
{"formula": "Rb2KTlBr4", "space_group": "P2/m", "property": "Bader charges", "method": {"name": "r²SCAN+rVV10, with Bader's analysis of the density", "program": "our DFT code", "known_error": "In our tests on over 100 crystals, our DFT code's and VASP's mean charges of an element differed by 0.01 e in the median, and by about 0.3 e at most, in perchlorates, where our DFT code's match a calculation with all the electrons."}, "notes": ["A Bader charge is not an oxidation state: in a salt it's usually smaller, and in an alloy it also counts how the atoms share the space.", "Our own script averages the atoms' charges, and gives any maximum of the density on a bond between two like atoms of a non-metal or metalloid to those atoms.", "The values leave out spin–orbit coupling.", "The remaining notes are on the crystal's structure and ground state.", "Without spin–orbit coupling, the gap in r²SCAN+rVV10 of a halide of Tl or Pb is typically about 10% too narrow.", "With spin–orbit coupling a gap in r²SCAN+rVV10 is usually too narrow, so it needn't be nearer the real one than the gap without."], "values": {"mean_charges_e": {"Rb": 0.83, "K": 0.84, "Tl": 0.67, "Br": -0.79}, "mean_basin_volumes_Å3": {"Rb": 29.2, "K": 22.4, "Tl": 33.8, "Br": 46.3}}, "structure": {"cell": {"a": 8.201, "b": 4.742, "c": 8.236, "beta": 109.42}, "sites": [["Rb", "1a", 0, 0, 0], ["Rb", "1f", 0, 0.5, 0.5], ["K", "1e", 0.5, 0.5, 0], ["Tl", "1g", 0.5, 0, 0.5], ["Br", "2m", 0.2613, 0, 0.7563], ["Br", "2n", 0.2591, 0.5, 0.25]], "relaxed_in": "r²SCAN+rVV10", "starting_structure": "a calculated one from the Alexandria database"}, "ground_state": {"method": "r²SCAN+rVV10", "program": "our DFT code", "energy_above_hull_meV_per_atom": 13, "magnetic_order": "none"}, "run_times": {"this_property": ["Our DFT code, r²SCAN+rVV10 single point with Bader charges (8 atoms, 120 k-points): 20 s on 4 vCPUs (AMD EPYC)."]}}